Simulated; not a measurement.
{"material": "amorphous Ge₄₇Se₃₁Te₂₂", "family": "infrared chalcogenide glasses", "design": {"base": "Ge", "second": "Se", "second_percent": 31, "third": "Te", "third_percent": 22, "fourth": null, "fourth_percent": 0}, "nominal_atomic_percent": {"Ge": 47.0, "Se": 31.0, "Te": 22.0}, "method": "One cell of this glass, which learned potentials quenched from the melt and DFT then relaxed. One cell's values scatter about the glass's. The melts were cooled under a load, which was chosen to bring six trial glasses near their measured densities. So fast a quench leaves more disorder than a real glass has, and the composition may really crystallise or unmix. VASP then calculated the cells in r²SCAN+rVV10 at one k-point, without spin. A cell counts as relaxed if no force is over 0.15 eV/Å. A learned potential proposes how the ions follow a strain or a field, and directions in which it slides are pinned. That can leave one cell's modulus a fifth too high. The moduli are Voigt's averages, an upper bound. Neighbours are counted within 0.4 Å of the sum of their covalent radii but not across four-membered rings, and their means are over the atoms. The mean bond length averages each kind of bond's median. The formation energy is from the elements' crystals and molecules, whose runs had their own cutoff and k-meshes, with no correction. The electrons' responses are plain r²SCAN's. The spectrum is of independent electrons on a finer mesh, with the empty bands raised by HSE06's shift. Tauc's line is fitted where α is 100,000 to 400,000 per cm. The index is at 1550 nm, from that spectrum alone. The index leaves out the defects' absorption, below the Tauc gap or under 0.25 eV in r²SCAN. A nearly gapless cell's index can be a fifth from the others'.", "check_against_measurements": {"summary": "Against measurements on chalcogenide films and glasses, this method's mean error, and its root-mean-square error in a change, were: density 3% low and 4% (32 cases, and 1 with no value); Young's modulus 14% low and 20% (32 cases); index 7% high and 11% (18 cases); dielectric constant κ 4% high and 24% (8 cases, and 2 with no value); Tauc gap 22% low and 29% (27 cases). Over amorphous materials of all sorts, they were 1% high and 2% for 50 bond lengths, and 1% high and 13% for 53 coordination numbers. Between like materials the Tauc gap did no better than predicting no change. There were too few cases to judge dielectric constant κ. No formation energy or thermal conductivity was compared.", "properties": {"density": {"bar": "met", "least_change_taken_as_resolved": "10%"}, "Young's modulus": {"bar": "missed, with an error in a change of 20%, against a bar of 13% and 44% for predicting no change", "least_change_taken_as_resolved": "22%"}, "refractive index": {"bar": "missed, with an error in a change of 11%, against a bar of 3.5% and 22% for predicting no change", "least_change_taken_as_resolved": "13%"}, "mean bond length": {"bar": "missed, with an error in a change of 2.7% among films, against a bar of 2% and 22% for predicting no change", "least_change_taken_as_resolved": "4%"}, "mean coordination number": {"bar": "missed, with an error in a change of 13% (15% among films), against a bar of 10% and 69% for predicting no change", "least_change_taken_as_resolved": "17%"}}, "failed": {"Tauc gap, between like materials": "an error in a change of 29%, against a bar of 9% and 24% for predicting no change"}}, "atoms_in_the_cell": {"Ge": 47, "Se": 31, "Te": 22}, "density_g_per_cm3": 5.076, "youngs_modulus_gpa": 28.378, "mean_coordination": 2.98, "mean_bond_length_angstrom": 2.589, "formation_energy_ev_per_atom": -0.058, "bulk_modulus_gpa": 21.827, "shear_modulus_gpa": 11.057, "failures": [], "structure_from_the_learned_potential": {"cubic_cell_side_angstrom": 14.138, "positions_angstrom": {"Ge": [[3.507, 9.973, 9.66], [5.915, 9.337, 4.762], [7.942, 1.07, 13.138], [3.908, 3.525, 8.501], [11.539, 4.589, 4.331], [12.543, 13.757, 1.364], [3.999, 7.975, 13.63], [12.1, 8.392, 1.65], [1.478, 11.318, 6.979], [4.444, 0.11, 12.49], [7.607, 8.798, 13.202], [3.017, 1.303, 1.261], [4.983, 10.958, 0.425], [3.784, 11.905, 6.351], [12.261, 0.716, 12.96], [9.156, 7.486, 3.898], [7.36, 5.003, 13.571], [7.976, 4.088, 2.896], [0.984, 7.776, 7.467], [0.953, 6.228, 1.312], [9.556, 13.862, 11.62], [11.371, 5.763, 7.5], [4.925, 3.54, 6.208], [5.831, 13.278, 3.507], [10.017, 11.173, 3.235], [7.388, 2.881, 6.424], [2.579, 11.716, 13.58], [7.126, 6.844, 7.478], [9.425, 8.02, 9.564], [5.556, 5.141, 3.213], [1.001, 2.543, 11.754], [7.043, 12.821, 5.755], [13.646, 8.227, 9.507], [10.028, 1.126, 4.053], [7.432, 2.661, 9.906], [9.868, 13.863, 7.957], [0.354, 4.364, 8.355], [1.366, 13.461, 3.738], [0.825, 2.612, 1.631], [12.945, 0.779, 9.438], [0.359, 8.207, 12.061], [3.89, 0.216, 6.826], [8.099, 8.249, 1.554], [4.057, 3.88, 1.671], [14.048, 9.853, 1.333], [13.894, 2.08, 7.396], [11.335, 11.189, 10.333]], "Se": [[0.736, 13.427, 6.2], [10.352, 9.814, 0.966], [0.397, 5.746, 6.369], [8.176, 8.604, 5.802], [6.202, 3.253, 0.537], [7.25, 8.762, 9.103], [6.399, 0.611, 11.186], [13.738, 3.166, 13.755], [3.131, 12.661, 11.382], [2.704, 8.201, 11.314], [0.072, 0.137, 11.482], [5.653, 4.285, 9.944], [5.355, 13.483, 0.41], [4.544, 5.697, 5.314], [5.914, 11.064, 7.056], [2.339, 4.994, 9.52], [9.155, 5.753, 8.787], [9.117, 5.245, 4.916], [1.018, 4.606, 3.03], [1.164, 10.947, 9.287], [0.246, 10.611, 13.177], [12.198, 12.852, 8.427], [3.227, 2.13, 12.966], [7.526, 1.884, 4.142], [11.203, 12.493, 12.651], [9.353, 12.363, 5.983], [10.942, 1.549, 10.576], [3.796, 11.765, 3.983], [1.437, 13.508, 0.576], [6.311, 10.662, 12.48], [8.994, 6.038, 0.839]], "Te": [[12.722, 5.618, 9.909], [5.529, 7.548, 2.29], [10.009, 8.627, 11.992], [11.346, 3.018, 6.791], [1.941, 8.511, 2.171], [13.38, 11.718, 3.057], [8.941, 3.563, 12.093], [6.139, 6.83, 12.142], [13.365, 1.312, 3.328], [7.237, 10.933, 2.863], [0.15, 9.536, 5.714], [2.804, 1.193, 8.987], [10.523, 3.066, 2.192], [11.422, 9.028, 8.093], [11.774, 7.915, 4.19], [9.824, 13.539, 1.903], [8.783, 12.107, 9.812], [2.868, 5.486, 13.793], [3.439, 1.831, 4.837], [12.642, 6.229, 0.326], [3.541, 8.226, 7.565], [6.482, 0.567, 7.57]]}}, "structure_relaxed_by_dft": {"cubic_cell_side_angstrom": 14.154, "positions_angstrom": {"Ge": [[3.469, 10.222, 9.407], [6.203, 9.309, 5.001], [7.951, 1.087, 13.218], [3.901, 3.52, 8.537], [11.48, 4.532, 4.648], [12.581, 13.705, 1.4], [4.119, 8.026, 13.716], [12.061, 8.494, 1.511], [1.371, 11.288, 6.891], [4.438, 0.078, 12.486], [7.602, 8.827, 13.206], [2.927, 1.335, 1.147], [5.058, 10.942, 0.424], [3.754, 11.817, 6.354], [12.205, 0.72, 13.065], [9.185, 7.444, 3.919], [7.298, 5.008, 13.586], [8.044, 4.046, 3.017], [1.011, 7.723, 7.5], [0.883, 6.288, 1.099], [9.561, 13.878, 11.674], [11.397, 5.765, 7.54], [4.955, 3.538, 6.247], [5.792, 13.338, 3.495], [10.034, 11.173, 3.25], [7.408, 2.804, 6.545], [2.656, 11.679, 13.575], [7.276, 6.927, 7.428], [9.468, 8.06, 9.621], [5.494, 4.987, 3.128], [0.93, 2.437, 11.632], [7.053, 12.964, 5.723], [13.739, 8.256, 9.57], [10.119, 1.09, 4.22], [7.434, 2.581, 9.909], [9.797, 13.948, 8.069], [0.353, 4.324, 8.481], [1.485, 13.519, 3.708], [0.747, 2.644, 1.506], [12.95, 0.733, 9.509], [0.717, 8.262, 12.064], [3.838, 0.146, 6.842], [7.965, 8.276, 1.565], [3.948, 3.913, 1.405], [14.061, 9.907, 1.325], [13.869, 2.07, 7.5], [11.378, 11.177, 10.384]], "Se": [[0.718, 13.421, 6.138], [10.38, 10.057, 0.928], [0.419, 5.646, 6.456], [8.541, 8.71, 5.954], [6.1, 3.209, 0.404], [7.27, 8.768, 9.167], [6.444, 0.544, 11.267], [13.787, 3.262, 13.596], [3.135, 12.656, 11.359], [2.988, 8.615, 11.273], [14.131, 0.035, 11.578], [5.636, 4.188, 10.045], [5.297, 13.511, 0.453], [4.6, 5.675, 5.264], [6.009, 11.077, 6.947], [2.363, 5.025, 9.575], [9.189, 5.791, 8.845], [9.007, 5.21, 5.06], [0.929, 4.68, 2.85], [1.008, 10.923, 9.199], [0.311, 10.687, 13.185], [12.13, 12.894, 8.413], [3.161, 2.106, 12.892], [7.592, 1.808, 4.225], [11.175, 12.515, 12.768], [9.389, 12.595, 5.956], [10.949, 1.555, 10.634], [3.708, 11.762, 3.956], [1.486, 13.462, 0.592], [6.342, 10.726, 12.473], [8.854, 6.008, 0.937]], "Te": [[12.719, 5.627, 9.955], [5.404, 7.4, 2.17], [10.043, 8.63, 12.066], [11.229, 2.941, 7.075], [1.907, 8.489, 2.122], [13.488, 11.72, 3.127], [8.889, 3.575, 12.096], [6.128, 6.839, 12.107], [13.364, 1.371, 3.287], [7.224, 10.988, 2.993], [0.207, 9.397, 5.632], [2.742, 1.191, 8.979], [10.585, 3.143, 2.381], [11.471, 9.066, 8.155], [11.883, 7.579, 3.948], [9.884, 13.59, 1.994], [8.792, 12.06, 9.893], [2.736, 5.67, 13.498], [3.515, 1.792, 4.853], [12.633, 6.448, 0.005], [3.577, 8.187, 7.548], [6.395, 0.521, 7.684]]}}, "run_times": ["melt and quench on a learned NEP in LAMMPS, and an anneal on PET-MAD-S 1.6, 6 runs (100 atoms): 724 to 1,410 s each on 4 vCPUs (AMD EPYC, Intel Xeon).", "r²SCAN+rVV10 relaxation in VASP, 6 runs (100 atoms): 680 to 1,729 s each on 16 vCPUs (AMD EPYC, Intel Xeon).", "r²SCAN response to a field in VASP, 4 runs (100 atoms): 1,734 to 3,363 s each on 16 vCPUs (AMD EPYC, Intel Xeon).", "r²SCAN+rVV10 force constants in VASP, 4 runs (100 atoms): 454 to 689 s each on 16 vCPUs (AMD EPYC).", "r²SCAN+rVV10 elastic constants in VASP, 6 runs (100 atoms): 658 to 1,295 s each on 16 vCPUs (AMD EPYC, Intel Xeon).", "HSE06 levels in VASP, 4 runs (100 atoms): 156 to 221 s each on 16 vCPUs (AMD EPYC, Intel Xeon).", "r²SCAN optical spectrum in VASP, 4 runs (100 atoms): 342 to 605 s each on 16 vCPUs (AMD EPYC, Intel Xeon)."]}